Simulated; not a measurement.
{"formula": "BaYAgF6", "space_group": "P-31c", "property": "electric field gradients and quadrupole couplings", "method": {"name": "r²SCAN", "program": "dft", "known_error": "In our tests on 74 crystals, 83 quadrupole couplings of various elements lay typically 10% from the measured ones, and within 25% four times in five, though small ones can be far off."}, "notes": ["The gradients are for atoms at rest. Vzz is the tensor's principal value of largest size. A coupling is the size of eQVzz/h, for the isotope's tabulated quadrupole moment Q (Stone, IAEA, INDC(NDS)-0833, 2021).", "The remaining notes are on the crystal's structure and ground state.", "r²SCAN puts Cu's and Ag's filled d levels too high, so such a compound's gap is typically 1 to 2 eV too narrow, and can close."], "values": {"sites": {"Ag": {"Vzz_1e21_V_per_m2": 2.19, "asymmetry": 0.0}, "Ba": {"Vzz_1e21_V_per_m2": -1.23, "asymmetry": 0.0, "Vzz_axis": "along c", "isotope": "137Ba", "quadrupole_coupling_size_MHz": 7.02, "highest_NQR_line_MHz": 3.51}, "Y": {"Vzz_1e21_V_per_m2": 1.61, "asymmetry": 0.0}, "F": {"Vzz_1e21_V_per_m2": -2.24, "asymmetry": 0.76}}}, "structure": {"cell": {"a": 6.034, "c": 11.057}, "sites": [["Ag", "2c", "1/3", "2/3", 0.25], ["Ba", "2b", 0, 0, 0], ["Y", "2d", "2/3", "1/3", 0.25], ["F", "12i", 0.0359, 0.3664, 0.6393]], "relaxed_in": "r²SCAN", "starting_structure": "a calculated one from the Alexandria database"}, "ground_state": {"method": "r²SCAN", "program": "dft", "energy_above_hull_meV_per_atom": 131, "magnetic_order": "none"}, "run_times": {"this_property": ["r²SCAN single point with electric field gradients (18 atoms, 144 k-points): 25 s on 4 vCPUs (Intel Xeon)."]}}